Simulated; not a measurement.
{"series": "Knocking O, kicked with any ligands of its own, off bare cubic TaN(100), along the normal, after a modification (2 in the cell, or 2.6 per nm²)", "what_changes": "the modifier, and with it the site", "about": "These values are gathered from the members' own records, and the series may have further members that aren't given here. A pair of members is compared in the methods that have both. The methods disagree on it if two put it in opposite orders, each by more than any stated margin, and it's otherwise too close to tell if one is within that margin. Signs are counted likewise. A percentage is null where the mean size is within the margin. Agreement between methods doesn't show that they're right.", "quantities": [{"quantity": "the least kick that takes it off, in eV", "methods_and_checks": ["Molecular dynamics in r²SCAN in VASP, on few k-points, with each threshold found to within 3%. Where surfaces are compared, each has one site, chosen for its few bonds to the host, and beside a foreign atom if any is. It needn't be the easiest site. A group's atoms all get the same velocity, and the threshold for a recoil of just one of them could be quite different. A sample was searched again in other functionals. Three thresholds in r²SCAN were checked against electron-beam damage. A threshold's largest part is the energy to free an atom, which was checked by 24 elements' cohesive energies, without zero-point or spin–orbit terms. In r²SCAN those are a mean of 0.36 eV (6%) off, and the differences between elements 0.51 eV (25%), of which 94% have the right sign. The three thresholds meet the marks that were set beforehand, and those differences miss theirs, of 20%. Neither check has a surface of this sort, so it's unchecked."], "members": [{"member": "N replaced by O: O from atom 62, with 1 bond to Ta", "note": "Its own record lists doubts.", "r²SCAN": 8.96}, {"member": "added O: O from atom 64, with 1 bond to Ta", "note": "Its own record lists doubts.", "r²SCAN": 8.97}]}, {"quantity": "the frozen removal energy, in eV", "methods_and_checks": ["In VASP, on few k-points. The energy to take the kicked atoms far away with every atom frozen, theirs and the slab's, as single points on the r²SCAN structure. The slab and the free atoms are each neutral, and each the lowest that a few starting spins led to. The other methods start from r²SCAN's electronic states, and only rVV10 has long-range dispersion. Nothing relaxes, so it's more than a desorption energy. It can't be measured."], "members": [{"member": "N replaced by O: O from atom 62, with 1 bond to Ta", "note": "Its own record lists doubts.", "r²SCAN": 8.68, "r²SCAN+rVV10": 8.72, "PBEsol": 9.19, "RPBE": 8.45}, {"member": "added O: O from atom 64, with 1 bond to Ta", "note": "Its own record lists doubts.", "r²SCAN": 8.63, "r²SCAN+rVV10": 8.68, "PBEsol": 9.12, "RPBE": 8.36}], "agreement": {"margin": 0.1, "all methods": {"on_each_member's_sign": {"agree": 2, "disagree": 0}, "on_each_pair's_order": {"agree": 0, "disagree": 0, "too_close_to_tell": 1}}, "r²SCAN+rVV10 against r²SCAN": {"on_each_member's_sign": {"agree": 2, "disagree": 0}, "on_each_pair's_order": {"agree": 0, "disagree": 0, "too_close_to_tell": 1}, "mean_difference": 0.045, "mean_absolute_difference_as_percent_of_the_mean_size": 0.5, "mean_absolute_difference_in_changes_between_members_as_percent_of_their_mean_size": null}, "PBEsol against r²SCAN": {"on_each_member's_sign": {"agree": 2, "disagree": 0}, "on_each_pair's_order": {"agree": 0, "disagree": 0, "too_close_to_tell": 1}, "mean_difference": 0.5, "mean_absolute_difference_as_percent_of_the_mean_size": 5.8, "mean_absolute_difference_in_changes_between_members_as_percent_of_their_mean_size": null}, "RPBE against r²SCAN": {"on_each_member's_sign": {"agree": 2, "disagree": 0}, "on_each_pair's_order": {"agree": 0, "disagree": 0, "too_close_to_tell": 1}, "mean_difference": -0.25, "mean_absolute_difference_as_percent_of_the_mean_size": 2.9, "mean_absolute_difference_in_changes_between_members_as_percent_of_their_mean_size": null}}}]}